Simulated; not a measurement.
{"formula": "CuSnF6", "space_group": "P-1", "property": "refractive index and optical absorption", "method": {"name": "r²SCAN by independent particles, moved to HSE06's gap, without excitons, local fields, phonons or spin–orbit coupling", "program": "dft", "known_error": "We have no test on magnets, and in our tests on 54 other crystals with direct gaps over 1.2 eV, it missed the refractive index measured below the gap by 3% on average."}, "notes": ["The onsets share the error of HSE06's gap. In our tests on 44 magnetic insulators of 3d metals, HSE06 missed the measured gap, mostly an edge of absorption, by 0.7 eV on average, and was usually too wide.", "The remaining notes are on the crystal's structure and ground state.", "r²SCAN can choose the wrong magnetic order, or give one to a crystal that really has none."], "caution": "Some of these results are doubtful; see the notes after them.", "structure": {"cell": {"a": 5.023, "b": 5.081, "c": 5.404, "alpha": 63.18, "beta": 89.67, "gamma": 62.08}, "sites": [["Cu", "1a", 0, 0, 0], ["Sn", "1f", 0.5, 0, 0.5], ["F", "2i", 0.1212, 0.1247, 0.2484], ["F", "2i", 0.2434, 0.1371, 0.7518], ["F", "2i", 0.4057, 0.4703, 0.2645]], "relaxed_in": "r²SCAN", "starting_structure": "a measured one from the Crystallography Open Database"}, "values": {"refractive_index_at_long_wavelengths": 1.47, "electronic_permittivity": 2.15, "refractive_index_at_589_nm": 1.48, "refractive_index_at_589_nm_by_polarisation": {"at 49° from a": 1.46, "at 31° from b": 1.48, "at 49° from c": 1.49}, "birefringence_at_long_wavelengths": 0.028, "birefringence_at_589_nm": 0.031, "abbe_number": 70, "onset_of_direct_absorption_at_1_per_μm_eV": 4.7, "onset_above_band_gap_eV": 0.1, "onset_of_direct_absorption_at_10_per_μm_eV": 4.7, "direct_absorption_at_589_nm_per_μm": 0, "efficiency_of_an_ideal_solar_cell_0.5_μm_thick_by_direct_absorption_percent": 0.0}, "ground_state": {"method": "r²SCAN", "program": "dft", "energy_above_hull_meV_per_atom": 0, "magnetic_order": "antiferromagnetic"}, "notes_on_the_results": {"notes": ["Every transition is moved up by 3.48 eV, which makes the least direct gap 4.70 eV, as in HSE06. The band gap in HSE06 is 4.60 eV, and without phonons nothing is absorbed between the two.", "The transition across r²SCAN's least direct gap is weak: its Kane energy 2|p|²/m is 0.03 eV, as a mean over polarisations. No transition at that point up to 3.0 eV higher has a mean Kane energy of 1 eV. But absorption is strong just above that gap, so the transition across the least direct gap doesn't describe the edge.", "Some polarisation reaches 1 per μm at 4.70 eV, and each has done so by 6.30 eV. But they don't all reach it at once until 6.80 eV.", "Up to 12 eV, the mean ε₂, smoothed, has peaks of 0.15 at 6.4 eV, 0.86 at 8.4 eV, 1.1 at 9.8 eV and 0.96 at 11.4 eV.", "The shift exceeds the gap that it corrects, so the strength of the absorption near the edge is uncertain. Where that absorption is strong, the index is uncertain too, even at long wavelengths. In a magnet one shift for all transitions is crude, and those within an ion's own shell, which colour many such crystals, are missing.", "The remaining notes are on the crystal's structure and ground state.", "Without a U, the gap in r²SCAN of a compound with moments on an open d shell can be several times too narrow."]}, "run_times": {"this_property": ["HSE06 single point with band energies (16 atoms, 32 k-points, bands at 2 k-points, spin-polarised): 2.6 min on 16 vCPUs (Intel Xeon).", "r²SCAN single point with independent-particle optics, 2 runs (16 atoms, 192 k-points, spin-polarised): 39 s (1 k-point for the optics, 21 empty bands) and 10 min (47 empty bands) on 16 vCPUs.", "Together these used 3.6 vCPU-hours."]}}